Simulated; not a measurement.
{"formula": "InGa2F9", "space_group": "P321", "property": "second-order optical susceptibility", "method": {"name": "r²SCAN perturbation theory to third order, for the electrons at low frequency with the ions held", "program": "The DFT code, with our own scripts for the figures over directions", "known_error": "In our tests on 17 crystals with gaps over 1.5 eV in r²SCAN, a main entry was typically 15% from the one measured with infrared light and at worst 3 times it, in NaNO₂, and small entries were far rougher."}, "notes": ["The response has local fields but no excitons, and keeps r²SCAN's own gap, which is about 5.4 eV on its k-mesh, though a mesh can miss the band edges.", "d is half of χ⁽²⁾, in Voigt's notation with x along a and z along c. Symmetry, and Kleinman's at low frequency, gives the entries that aren't listed, and all change sign in the inverted crystal.", "A powder's d is Kurtz and Perry's root mean square over orientations, which ignores phase matching. The largest d is a size, without its sign.", "Miller's ratio is the powder's d over the cube of the mean linear susceptibility.", "The remaining notes are on the crystal's structure and ground state.", "The gap of a halide in r²SCAN is typically 25 to 35% too narrow, by our tests."], "values": {"powder_d_pm_per_V": 0.12, "largest_d_with_pump_and_harmonic_polarised_alike_pm_per_V": 0.17, "light_polarised_for_that_d": "along a", "d_pm_per_V": {"d11": 0.17}, "refractive_indices_for_light_polarised": {"across c": 1.486, "along c": 1.51}, "miller_ratio_pm_per_V": 0.064}, "structure": {"cell": {"a": 5.001, "c": 7.007}, "sites": [["In", "1a", 0, 0, 0], ["Ga", "2d", "1/3", "2/3", 0.3469], ["F", "3f", 0.6174, 0, 0.5], ["F", "6g", 0.0504, 0.3457, 0.1871]], "relaxed_in": "r²SCAN", "starting_structure": "a calculated one, made by putting other elements into a structure from the Materials Project or the Crystallography Open Database and relaxing it with the learned potential PET-OMat"}, "ground_state": {"method": "r²SCAN", "program": "dft", "energy_above_hull_meV_per_atom": 25, "magnetic_order": "none"}, "run_times": {"this_property": ["r²SCAN DFPT Raman tensors and χ⁽²⁾ with their ground state (12 atoms, 3×3×3 k-mesh, 75-point k-mesh for the density and further k-points of its own for the field's response): 30 s on 16 vCPUs (Intel Xeon)."]}}